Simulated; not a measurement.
{"formula": "ScTa2Al4", "space_group": "I4/mmm", "property": "core-level shift in X-ray photoemission", "of": {"line": "Sc 2p", "reference": "scandium, in space group 194"}, "method": {"name": "r²SCAN without spin–orbit coupling, with a core electron lifted to the Fermi level on one atom in a supercell of 28 atoms, and the valence electrons relaxed (ΔSCF). Our own script subtracts the reference crystal's result", "program": "VASP 6.6.1", "known_error": "In our tests on 43 lines of metals it missed the measured shifts by 0.3 eV on average, and Pd's and Pt's in intermetallics were about 0.6 too high."}, "notes": ["A positive shift is a higher binding energy than the reference's. The initial-state part is from the level's depth in the ground state, and the screening part is positive where the hole is screened less well than in the reference. Satellites, vibrations and surfaces are left out.", "The level's depth is from the crystal's own cell, and the screening part from two runs of the supercell with the same settings, with the hole and without. There the hole's atom is a species of its own, and the others may have softer PAW files.", "The reference was calculated at its measured structure."], "structure": {"cell": {"a": 6.749, "c": 5.422}, "sites": [["Sc", "2a", 0, 0, 0], ["Ta", "4d", 0, 0.5, 0.25], ["Al", "8h", 0.3033, 0.3033, 0]], "relaxed_in": "r²SCAN", "starting_structure": "a calculated one from the Alexandria database"}, "values": {"binding_energy_from_the_fermi_level_eV": 398.77, "binding_energy_shift_eV": 0.47, "initial_state_part_eV": 0.28, "screening_part_eV": 0.19, "counted_from": "the Fermi level", "reference_counted_from": "the Fermi level"}, "ground_state": {"method": "r²SCAN", "program": "our DFT code", "energy_above_hull_meV_per_atom": 25, "magnetic_order": "none"}, "run_times": {"this_property": ["VASP, r²SCAN ground state with its core levels, 2 runs: 26 s (2 atoms, 5,200 k-points) and 68 s (7 atoms, 9×9×9 k-mesh) on 16 vCPUs.", "VASP, r²SCAN ΔSCF core-level binding energy from a ground state and a core-hole run, 2 runs: 6.1 min (28 atoms, 75 k-points) and 11 min (36 atoms, 48 k-points) on 16 vCPUs.", "Together these used 4.9 vCPU-hours.", "Its runs, timed or not, include those on its reference."]}}